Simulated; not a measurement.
{"formula": "Ba2HgAsP", "space_group": "Cmc2_1", "property": "Bader charges", "method": {"name": "r²SCAN+rVV10, with Bader's analysis of the density", "program": "our DFT code", "known_error": "In our tests on over 100 crystals, our DFT code's and VASP's mean charges of an element differed by 0.01 e in the median, and by about 0.3 e at most, in perchlorates, where our DFT code's match a calculation with all the electrons."}, "notes": ["A Bader charge is not an oxidation state: in a salt it's usually smaller, and in an alloy it also counts how the atoms share the space.", "Our own script averages the atoms' charges, and gives any maximum of the density on a bond between two like atoms of a non-metal or metalloid to those atoms.", "The values leave out spin–orbit coupling."], "caution": "The crystal's structure or ground state is in some doubt; see the notes after the results.", "structure": {"cell": {"a": 4.525, "b": 17.127, "c": 8.048}, "sites": [["Ba", "4a", 0, 0.0377, 0], ["Ba", "4a", 0, 0.2082, 0.3492], ["Hg", "4a", 0, 0.4012, 0.1507], ["As", "4a", 0, 0.4357, 0.7989], ["P", "4a", 0, 0.1704, 0.7331]], "relaxed_in": "r²SCAN+rVV10", "starting_structure": "a calculated one from the Open Quantum Materials Database"}, "values": {"mean_charges_e": {"Ba": 1.32, "Hg": -0.12, "As": -1.32, "P": -1.2}, "mean_basin_volumes_Å3": {"Ba": 28.9, "Hg": 27.3, "As": 36.0, "P": 34.8}}, "ground_state": {"method": "r²SCAN+rVV10", "program": "our DFT code", "energy_above_hull_meV_per_atom": 4, "magnetic_order": "none"}, "notes_on_the_results": {"notes": ["The remaining notes are on the crystal's structure and ground state.", "In r²SCAN+rVV10, a gap as narrow as this crystal's is often half the real one, or less."]}, "run_times": {"this_property": ["Our DFT code, r²SCAN+rVV10 single point with Bader charges (10 atoms, 144 k-points): 76 s on 4 vCPUs (Intel Xeon)."]}}